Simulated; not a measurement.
{"formula": "Pr2Pt3Si5", "space_group": "Ibam", "property": "plasma frequency and Fermi velocity", "method": {"name": "r²SCAN", "program": "Our DFT code and BoltzTraP2 26.3.1", "known_error": "In our tests on 28 metals, its plasma frequencies missed the measured ones by 13% in the median and were mostly too high, most of all in the magnets Fe and FeSn, at 1.7 and 2.6 times the measured."}, "notes": ["BoltzTraP2 interpolated the bands from 1840 irreducible k-points. The sums over the Fermi surface are at 300 K, without spin–orbit coupling. The plasma frequency is Drude's, unscreened. All electrons are taken to have one mean free path λ, which isn't calculated. Correlations that make electrons heavier are left out.", "The remaining notes are on the crystal's structure and ground state.", "Pr is calculated as trivalent, with its 4f electrons held in the core, so their moment and levels are left out. Its PAW file is pslibrary's, regenerated with an added f projector that was set by agreement with VASP.", "The ground state's values with spin–orbit coupling are our DFT code's without it, plus the changes that VASP finds in r²SCAN, since our DFT code can't add it with our PAW files that hold 4f electrons in the core."], "values": {"plasma_frequency_eV": 3.05, "rms_fermi_velocity_1e5_m_per_s": 5.39, "resistivity_times_mean_free_path_1e-16_ohm_m2": 30.7, "lowest_plasma_frequency_eV": 2.33, "highest_plasma_frequency_eV": 3.46, "resistivity_times_mean_free_path_along_best_axis_1e-16_ohm_m2": 24.8, "resistivity_times_mean_free_path_along_worst_axis_1e-16_ohm_m2": 50.7}, "structure": {"cell": {"a": 9.995, "b": 11.649, "c": 6.106}, "sites": [["Pr", "8j", 0.2333, 0.3712, 0], ["Pt", "4a", 0, 0, 0.25], ["Pt", "8j", 0.1103, 0.6355, 0], ["Si", "4b", 0.5, 0, 0.25], ["Si", "8g", 0, 0.2301, 0.25], ["Si", "8j", 0.1474, 0.1135, 0]], "relaxed_in": "r²SCAN", "starting_structure": "a calculated one from the Materials Project"}, "ground_state": {"method": "r²SCAN", "program": "our DFT code", "energy_above_hull_meV_per_atom": 0, "magnetic_order_without_4f_moments": "none"}, "notes_on_the_results": {"notes": ["The plasma frequency is 3.46 eV along b, 3.25 along c and 2.33 along a, with a root mean square of 3.05. On their own k-mesh, these sums have 0.22 states per eV and atom at the Fermi level.", "The resistivity times λ is 24.8 × 10⁻¹⁶ Ω m² along b, 26.6 along c and 50.7 along a, with a harmonic mean of 30.7."]}, "run_times": {"this_property": ["Our DFT code, r²SCAN single point with band energies, 10 runs (20 atoms, 144 k-points): from 16 s (bands at 51 k-points) to 89 s (bands at 920 k-points) on 16 vCPUs (AMD EPYC), summing to 8.9 min.", "BoltzTraP2, band interpolation and Boltzmann transport, 5 runs (20 atoms): from 3 s (4 bands, 51 irreducible k-points) to 17 s (6 bands, 1,840 irreducible k-points) on 4 vCPUs (Intel Xeon), summing to 32 s.", "Together these used 2.4 vCPU-hours."]}}